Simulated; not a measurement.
{"material": "amorphous SiO₂/largely crystalline HfO₂ with an oxide layer of 75% Nd and 25% In", "family": "dipole layers between amorphous silica and largely crystalline hafnia", "design": {"dopant": "In", "codopant": "Nd", "share": 75}, "added_cations_1e14_per_cm2": {"In": 1.81, "Nd": 5.44}, "method": "Learned potentials made this structure. NEP89 quenched the two films, and PET-MAD relaxed them, and then, with every mass set to 25 u, melted the middle of the stack at 5000 K, held it at 3200 K for 4.5 ps, cooled it to 1400 K in 9 ps and then to 100 K, and relaxed it. r²SCAN in our DFT code at 500 eV (PAW, Γ point, dipole correction) then relaxed it for up to 12 steps, towards 0.12 eV/Å. Atoms tagged 0 stayed where the potentials put them, and those tagged 2 moved as one body. The undoped stacks' and crystalline oxides' values were calculated beforehand in our DFT code, with the same PAW files. A threshold shift is the vacuum step of a blank, which is the same stack with a layer of HfO₂, less this stack's. The learned potential is poor for open 4f shells, so it melted La in place of Nd, and only the DFT relaxation tells the two apart. There Nd is trivalent, with its 4f electrons held in the core, so their levels are left out of the gap.", "check_against_measurements": "This method missed its check: for six elements, differences between mean shifts were 0.32 V off, where 0.25 was allowed and predicting no change gives 0.44. That supports a large change's direction, and not its size. The other quantities are unchecked. No measured shift was compared for In. No measured shift was compared for Nd.", "limits": "There is no silicon channel, gate metal or fixed charge, and the layer was put at the interface by hand. The potentials have no explicit long-range electrostatics. PET-MAD's energies favour large dipoles more than r²SCAN's do, so it probably exaggerates differences between layers. The slab's free faces can set its gap. The melt's height is fixed by an assumed volume for each oxide, which the added thickness mostly repeats.", "note": "This is one small glass. Its step scatters from glass to glass by 0.6 to 1.2 V, depending on the layer, so only the mean of many is a prediction. A state's shares are as our DFT code divides it among the atoms, and another division would give other shares.", "caution": "Some of these results are doubtful; see the notes after them.", "zero_of_the_shifts": "The blank only adds HfO₂ to HfO₂, which should shift nothing, yet its vacuum step lies 0.26 ± 0.05 V from that of the stack with no layer, for an unknown cause. So the zero of these shifts is unsure by about that much, and those from the blank were mostly more negative than the measured ones.", "threshold_shift_of_all_cells_V": {"mean": -0.506, "standard_error": 0.07, "cells": 128, "mean_from_the_stack_with_no_layer": -0.242}, "r2SCAN": {"vacuum_step_hafnia_less_silica_eV": -1.661, "slab_gap_eV": 3.32, "highest_filled_state_shares": {"O": 0.91, "Si": 0.01, "Hf": 0.03, "Nd": 0.05, "In": 0.0}, "lowest_empty_state_shares": {"O": 0.55, "Si": 0.02, "Hf": 0.08, "Nd": 0.07, "In": 0.29}, "threshold_shift_V": 0.142, "largest_force_left_eV_per_angstrom": 0.067, "dopants": {"In": {"effective_coordination_number": 4.38, "oxygen_bond_angstrom": 2.108, "share_of_its_oxygens_on_Si": 0.22, "share_of_its_oxygens_on_Hf": 0.67}, "Nd": {"effective_coordination_number": 5.27, "oxygen_bond_angstrom": 2.374, "share_of_its_oxygens_on_Si": 0.61, "share_of_its_oxygens_on_Hf": 0.3}}, "Si_O_Si_bridges": 42, "oxygens_on_one_Si": 12, "O_O_bonds": 0}, "structure_from_the_learned_potentials": {"cell_angstrom": [10.5, 10.5, 29.0], "elements": "O Si O Si O O O Si O O Si Si O O Si Si O Si O Si O O O O O O Si O O Si Si O Si O O O O O O O O O Si O Si Si Si Si O O O O O O O O Si Si O O O O Si Si O O Si O O O O Si O O Hf O Hf O O O O O O O Hf Hf O Hf O O O O O O O O O O O Hf O Hf O O O Hf Hf O Hf O Hf O O O O Hf O O O O O Hf Hf Hf O Hf O Hf O O O O O Hf Hf O Hf Hf Hf O Hf O Hf O O O O Nd O O In Nd In O Nd Nd O O Nd O Nd O O O", "tags": "10011010111001110001011000111001110010000001100101111000100010110011111012112111111111122212211122222221211122212221212122211111222121122221112211111111111111111111", "positions_angstrom": [[4.422, 0.756, 14.59], [8.084, 5.656, 6.509], [2.458, 1.23, 7.705], [1.875, 8.955, 13.899], [4.149, 6.233, 9.867], [4.621, 7.228, 5.414], [2.317, 3.129, 9.739], [8.967, 0.831, 7.093], [4.25, 7.557, 12.105], [6.464, 8.613, 10.584], [2.64, 10.4, 11.113], [7.81, 8.662, 6.71], [7.625, 8.585, 8.343], [8.359, 6.969, 10.347], [3.296, 6.556, 11.222], [5.352, 9.72, 10.202], [8.011, 5.58, 8.137], [2.859, 3.557, 5.676], [8.404, 7.239, 6.182], [7.93, 8.45, 9.913], [5.014, 1.647, 7.152], [10.264, 3.23, 12.48], [7.967, 4.302, 12.957], [6.356, 9.006, 6.078], [0.539, 3.223, 7.873], [4.599, 8.04, 7.877], [5.072, 1.817, 11.104], [9.165, 4.557, 10.392], [5.534, 8.793, 14.035], [5.016, 5.669, 5.828], [3.93, 6.607, 8.303], [5.75, 0.353, 11.325], [1.26, 7.373, 9.143], [2.94, 5.378, 12.238], [9.648, 1.973, 6.144], [4.716, 5.544, 7.406], [1.123, 0.302, 10.564], [10.43, 6.488, 8.861], [6.643, 5.344, 5.744], [5.637, 10.237, 8.667], [2.336, 6.854, 8.061], [2.965, 3.714, 7.287], [6.07, 1.26, 8.298], [1.345, 9.971, 15.015], [4.523, 7.566, 13.701], [10.417, 3.417, 6.355], [4.815, 8.59, 6.348], [10.336, 6.587, 13.852], [9.85, 0.458, 8.388], [0.537, 8.045, 13.517], [6.971, 0.303, 14.941], [3.037, 7.905, 14.398], [1.882, 7.196, 10.646], [3.967, 4.629, 5.081], [7.546, 1.38, 7.651], [0.984, 8.976, 8.953], [5.477, 10.124, 15.012], [3.644, 0.997, 6.563], [3.87, 9.921, 6.133], [9.304, 4.615, 6.124], [3.72, 9.482, 10.291], [1.226, 3.705, 5.372], [9.02, 5.838, 9.396], [9.28, 4.439, 12.026], [8.76, 9.914, 6.305], [3.258, 1.998, 5.316], [10.498, 10.085, 9.573], [4.948, 6.125, 14.309], [5.685, 2.191, 9.612], [5.195, 2.977, 12.181], [8.962, 6.951, 14.653], [2.073, 2.758, 8.24], [5.014, 0.105, 19.689], [3.2, 9.232, 22.097], [8.438, 3.991, 18.479], [10.143, 5.208, 17.991], [1.448, 8.117, 22.383], [1.45, 7.834, 20.263], [1.447, 0.05, 20.178], [2.944, 10.372, 18.129], [10.278, 10.364, 18.284], [8.46, 5.316, 20.061], [4.885, 2.595, 20.192], [9.549, 1.18, 15.419], [3.187, 1.19, 19.808], [3.234, 6.43, 19.716], [4.856, 7.794, 20.213], [10.198, 0.204, 23.486], [8.447, 4.302, 23.912], [4.946, 4.301, 23.919], [3.45, 1.32, 11.247], [8.45, 1.496, 23.861], [1.45, 9.556, 23.909], [3.143, 2.486, 18.239], [5.116, 5.37, 19.486], [1.421, 5.33, 19.951], [10.197, 9.232, 22.096], [8.446, 9.554, 23.912], [4.947, 6.744, 23.862], [3.199, 5.452, 23.488], [10.195, 1.454, 21.901], [3.2, 0.201, 23.488], [1.445, 6.746, 23.854], [8.392, 2.652, 20.221], [1.444, 1.497, 23.858], [10.166, 1.243, 19.828], [10.199, 6.438, 19.823], [1.42, 3.482, 16.532], [6.698, 0.202, 23.488], [3.2, 3.982, 22.097], [8.446, 2.866, 22.386], [8.44, 0.117, 20.148], [6.694, 3.983, 22.098], [3.2, 1.455, 21.906], [4.948, 9.553, 23.915], [1.341, 3.837, 18.494], [6.692, 6.706, 21.906], [10.252, 7.793, 18.273], [6.695, 9.233, 22.096], [1.456, 2.579, 20.194], [10.197, 6.704, 21.901], [8.446, 8.117, 22.385], [6.696, 5.451, 23.49], [1.392, 9.155, 18.724], [0.669, 5.691, 14.896], [8.491, 9.268, 18.577], [3.058, 5.085, 18.036], [4.761, 9.089, 18.379], [1.45, 4.304, 23.911], [3.199, 6.705, 21.904], [4.951, 1.496, 23.864], [7.452, 5.794, 17.827], [8.449, 6.743, 23.856], [4.745, 3.766, 18.254], [6.766, 6.631, 19.701], [10.199, 3.98, 22.096], [4.948, 8.115, 22.387], [1.449, 2.866, 22.384], [10.199, 5.452, 23.485], [8.592, 8.796, 16.558], [6.731, 1.376, 19.776], [2.338, 3.073, 14.25], [4.947, 2.865, 22.388], [6.696, 1.457, 21.904], [2.359, 9.744, 12.568], [7.262, 0.387, 18.004], [3.1, 7.832, 18.249], [9.155, 9.648, 14.616], [8.511, 7.873, 20.203], [8.188, 3.592, 16.247], [7.739, 1.581, 16.433], [2.881, 5.124, 15.461], [8.99, 6.703, 16.723], [5.069, 9.598, 16.494], [2.723, 1.4, 15.885], [2.089, 3.306, 11.926], [4.756, 3.733, 16.222], [10.071, 2.666, 18.36], [10.215, 3.323, 14.941], [9.178, 9.458, 10.376], [6.03, 4.021, 14.053], [6.638, 8.256, 18.474], [10.078, 5.824, 12.464], [6.64, 2.898, 18.304]]}, "structure_after_r2SCAN": {"cell_angstrom": [10.5, 10.5, 29.0], "elements": "O Si O Si O O O Si O O Si Si O O Si Si O Si O Si O O O O O O Si O O Si Si O Si O O O O O O O O O Si O Si Si Si Si O O O O O O O O Si Si O O O O Si Si O O Si O O O O Si O O Hf O Hf O O O O O O O Hf Hf O Hf O O O O O O O O O O O Hf O Hf O O O Hf Hf O Hf O Hf O O O O Hf O O O O O Hf Hf Hf O Hf O Hf O O O O O Hf Hf O Hf Hf Hf O Hf O Hf O O O O Nd O O In Nd In O Nd Nd O O Nd O Nd O O O", "tags": "10011010111001110001011000111001110010000001100101111000100010110011111012112111111111122212211122222221211122212221212122211111222121122221112211111111111111111111", "positions_angstrom": [[4.354, 0.885, 14.233], [8.084, 5.656, 6.509], [2.458, 1.23, 7.705], [1.859, 9.024, 13.882], [4.13, 6.198, 9.864], [4.621, 7.228, 5.414], [2.359, 3.131, 9.714], [8.967, 0.831, 7.093], [4.235, 7.576, 12.046], [6.487, 8.668, 10.613], [2.661, 10.469, 11.121], [7.81, 8.662, 6.71], [7.625, 8.585, 8.343], [8.338, 6.988, 10.329], [3.277, 6.56, 11.207], [5.368, 9.768, 10.223], [8.011, 5.58, 8.137], [2.859, 3.557, 5.676], [8.404, 7.239, 6.182], [7.932, 8.475, 9.908], [5.014, 1.647, 7.152], [10.406, 3.396, 12.33], [8.145, 4.349, 12.99], [6.356, 9.006, 6.078], [0.539, 3.223, 7.873], [4.599, 8.04, 7.877], [5.11, 1.874, 11.127], [9.104, 4.552, 10.319], [5.465, 8.839, 13.946], [5.016, 5.669, 5.828], [3.93, 6.607, 8.303], [5.775, 0.401, 11.343], [1.256, 7.378, 9.136], [2.902, 5.416, 12.272], [9.648, 1.973, 6.144], [4.716, 5.544, 7.406], [1.136, 0.331, 10.553], [10.43, 6.488, 8.861], [6.643, 5.344, 5.744], [5.637, 10.237, 8.667], [2.336, 6.854, 8.061], [2.965, 3.714, 7.287], [6.07, 1.26, 8.298], [1.4, 10.025, 15.04], [4.485, 7.595, 13.642], [10.417, 3.417, 6.355], [4.815, 8.59, 6.348], [10.26, 6.73, 13.656], [9.85, 0.458, 8.388], [0.475, 8.211, 13.434], [6.916, 0.38, 14.63], [2.974, 7.885, 14.319], [1.876, 7.207, 10.638], [3.967, 4.629, 5.081], [7.546, 1.38, 7.651], [0.984, 8.976, 8.953], [5.39, 10.281, 14.739], [3.644, 0.997, 6.563], [3.87, 9.921, 6.133], [9.304, 4.615, 6.124], [3.736, 9.549, 10.303], [1.226, 3.705, 5.372], [9.007, 5.867, 9.376], [9.339, 4.547, 11.926], [8.76, 9.914, 6.305], [3.258, 1.998, 5.316], [10.514, 10.098, 9.569], [4.943, 6.164, 14.242], [5.698, 2.2, 9.61], [5.266, 3.055, 12.177], [8.859, 7.144, 14.379], [2.073, 2.758, 8.24], [4.799, 0.311, 19.386], [2.959, 9.432, 21.776], [8.205, 4.164, 18.179], [9.909, 5.374, 17.685], [1.206, 8.318, 22.062], [1.206, 8.043, 19.936], [1.204, 0.241, 19.851], [2.733, 10.566, 17.847], [10.02, 10.548, 17.985], [8.222, 5.506, 19.745], [4.645, 2.799, 19.891], [9.502, 1.278, 15.062], [2.952, 1.373, 19.506], [2.999, 6.635, 19.381], [4.616, 8.002, 19.901], [9.957, 0.404, 23.165], [8.206, 4.502, 23.591], [4.705, 4.502, 23.598], [3.473, 1.392, 11.277], [8.208, 1.696, 23.54], [1.209, 9.756, 23.588], [2.943, 2.656, 17.947], [4.879, 5.578, 19.191], [1.2, 5.534, 19.623], [9.956, 9.432, 21.775], [8.205, 9.754, 23.591], [4.706, 6.945, 23.541], [2.958, 5.652, 23.167], [9.954, 1.655, 21.58], [2.959, 0.401, 23.167], [1.204, 6.946, 23.534], [8.178, 2.848, 19.912], [1.203, 1.698, 23.537], [9.926, 1.428, 19.512], [9.975, 6.626, 19.51], [1.254, 3.602, 16.259], [6.457, 0.402, 23.167], [2.959, 4.182, 21.776], [8.205, 3.066, 22.065], [8.197, 0.305, 19.863], [6.453, 4.183, 21.777], [2.958, 1.655, 21.585], [4.707, 9.753, 23.594], [1.117, 4.021, 18.168], [6.451, 6.906, 21.585], [10.027, 7.967, 17.955], [6.454, 9.434, 21.775], [1.211, 2.775, 19.87], [9.956, 6.904, 21.58], [8.205, 8.317, 22.064], [6.455, 5.651, 23.169], [1.156, 9.352, 18.377], [0.545, 5.78, 14.679], [8.246, 9.452, 18.291], [2.851, 5.267, 17.705], [4.529, 9.294, 18.088], [1.209, 4.504, 23.59], [2.958, 6.905, 21.583], [4.71, 1.696, 23.543], [7.205, 5.953, 17.5], [8.208, 6.943, 23.535], [4.523, 3.945, 17.979], [6.527, 6.812, 19.384], [9.958, 4.18, 21.776], [4.707, 8.315, 22.066], [1.208, 3.066, 22.063], [9.958, 5.652, 23.164], [8.364, 8.98, 16.272], [6.503, 1.579, 19.468], [2.225, 3.09, 14.104], [4.706, 3.065, 22.067], [6.455, 1.657, 21.583], [2.371, 9.813, 12.567], [7.063, 0.598, 17.708], [2.878, 8.033, 17.931], [9.059, 9.726, 14.345], [8.281, 8.059, 19.889], [7.933, 3.675, 15.856], [7.732, 1.633, 16.112], [2.761, 5.137, 15.119], [8.755, 6.896, 16.441], [4.898, 9.927, 16.255], [2.75, 1.509, 15.68], [2.161, 3.348, 11.86], [4.573, 3.77, 15.956], [9.82, 2.833, 18.017], [10.12, 3.432, 14.69], [9.191, 9.47, 10.371], [6.123, 4.139, 14.041], [6.403, 8.436, 18.163], [10.051, 6.008, 12.238], [6.419, 3.122, 18.048]]}, "notes_on_the_results": {"known_limit": "Where our DFT code holds a lanthanide's 4f shell in the core, it uses pslibrary's PAW files with an added f projector. That projector was set by agreement with VASP, so a repeat in VASP isn't wholly independent. "}, "run_times": ["melt and quench of 2 cells with the learned potential PET-MAD, 64 runs (164 atoms): 2,383 to 6,488 s each on 4 vCPUs (AMD EPYC, Intel Xeon).", "r²SCAN relaxation in our DFT code, 128 runs (164 atoms): 178 to 1,226 s each on 16 vCPUs (AMD EPYC, Intel Xeon).", "HSE06 single point in our DFT code, 4 runs (164 atoms): 500 to 1,017 s each on 16 vCPUs (AMD EPYC, Intel Xeon)."]}